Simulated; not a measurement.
{"formula": "Ti3AlO", "space_group": "Cmcm", "property": "surface energy and work function", "of": {"face": "(1 3 0)", "termination": "Al, with 3 Ti at 0.32 Å beneath it as cut"}, "method": {"name": "r²SCAN on a slab", "program": "dft", "known_error": "In our r²SCAN tests, work functions were 0.2 eV too low on average and up to 0.7 (37 faces of 16 crystals), and five elements' mean surface energies within 21% of measurement; compounds' are untested."}, "notes": ["The surface stress is rough: in our test on one face of a metal, it went from 0.8 to 1.9 N/m with the mesh and the thickness.", "The cut breaks 30.2 Ti–Ti (2.84 to 3.02 Å), 13.4 Ti–Al (2.74 to 3.05 Å), 6.7 Ti–O (2.07 Å) and 3.4 Al–Al (3.02 Å) bonds per nm², for the two new faces together.", "The slab is bare and stoichiometric. A learned potential (PET-OMat) chose its cut and starting positions, from which r²SCAN relaxed it. A reconstruction may have been missed, and no other thickness was tried."], "structure": {"cell": {"a": 3.018, "b": 10.685, "c": 8.498}, "sites": [["Ti", "4c", 0, 0.0327, 0.25], ["Ti", "8f", 0, 0.3693, 0.0288], ["Al", "4c", 0, 0.7474, 0.25], ["O", "4a", 0, 0, 0]], "relaxed_in": "r²SCAN", "starting_structure": "a calculated one from the Open Quantum Materials Database", "slab": {"atoms": 50, "thickness_A": 11.5, "surface_cell": {"a": 7.0, "b": 8.5, "gamma": 90.0}}}, "values": {"surface_energy_J_per_m2": 1.81, "work_function_eV": 3.91, "tensile_surface_stress_averaged_over_directions_N_per_m": 2.2, "outer_atoms_move_out_from_slab_middle_A": {"Al": 0.06}}, "ground_state": {"method": "r²SCAN", "program": "dft", "energy_above_hull_meV_per_atom": 2, "magnetic_order": "none"}, "run_times": {"this_property": ["The learned potential PET-OMat, first guess at the structure, which DFT may not use (10 atoms): 13 s on 4 vCPUs (AMD EPYC).", "The learned potential PET-OMat, screening and relaxations of candidate slabs, 3 runs (at most 112 atoms): from 29 s (1 face) to 2.6 min (14 faces) on 16 vCPUs, summing to 4.2 min.", "r²SCAN relaxation in a fixed cell, 3 runs (cell with vacuum): from 61 s (50 atoms, 30 k-points, 5 steps) to 67 s (60 atoms, 30 k-points, 7 steps) on 16 vCPUs, summing to 3.2 min.", "r²SCAN relaxation in a fixed cell (20 atoms, 84 k-points, cell with vacuum, 5 steps): 3.5 min on 4 vCPUs (Intel Xeon Platinum 8375C).", "r²SCAN single point, 6 runs: from 78 s (10 atoms, 1,440 k-points) to 3.2 min (50 atoms, 56 k-points, cell with vacuum) on 4 vCPUs (Intel Xeon), summing to 14 min.", "r²SCAN single point, 2 runs (cell with vacuum): 58 s (30 atoms, 126 k-points) and 77 s (60 atoms, 63 k-points) on 16 vCPUs (Intel Xeon).", "Together these used 3.8 vCPU-hours.", "These runs were for 4 cuts of its faces together."]}}